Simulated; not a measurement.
{"formula": "SrIr2GaSn", "space_group": "P4/nmm", "property": "Mössbauer parameters", "of": {"nucleus": "193Ir"}, "method": {"name": "r²SCAN", "program": "dft", "known_error": "These runs use's own PAW data, which differ from the ground state's."}, "notes": ["Spin–orbit coupling is left out, which can move the gradients at and beside Ir and Sn. In our tests it moved some heavy elements' by next to nothing, and Bi's in Bi₂Se₃ by over half."], "structure": {"origin_choice": 2, "cell": {"a": 4.422, "c": 10.568}, "sites": [["Sr", "2c", 0.25, 0.25, 0.2555], ["Ir", "2a", 0.75, 0.25, 0], ["Ir", "2c", 0.25, 0.25, 0.6137], ["Ga", "2b", 0.75, 0.25, 0.5], ["Sn", "2c", 0.25, 0.25, 0.8648]], "relaxed_in": "r²SCAN", "starting_structure": "a calculated one from the Open Quantum Materials Database"}, "values": {"sites": {"Ir1": {"isomer_shift_mm_per_s": -0.77, "quadrupole_splitting_mm_per_s": 1.52, "Vzz_1e21_V_per_m2": 9.86, "asymmetry": 0, "Vzz_axis": "along c"}, "Ir2": {"isomer_shift_mm_per_s": 0.73, "quadrupole_splitting_mm_per_s": -1.63, "Vzz_1e21_V_per_m2": -10.6, "asymmetry": 0, "Vzz_axis": "along c (towards a neighbouring Sn)"}}, "mean_isomer_shift_mm_per_s": -0.02}, "ground_state": {"method": "r²SCAN", "program": "dft", "energy_above_hull_meV_per_atom": 28, "magnetic_order": "none"}, "notes_on_the_results": {"notes": ["The parameters are for atoms at rest. Velocities are for the γ ray of 73 keV. The splitting has the sign of eQVzz, for the ground level's tabulated quadrupole moment Q of +751 mb (Stone, IAEA, INDC(NDS)-0833, 2021). A site's number counts its element's sites in the structure's order.", "By Löwdin's projections in the DFT code, Ir1's d orbitals hold 8.19 electrons, and dxy + dx²−y² − (dxz + dyz)/2 − dz² is −0.19, with z along the axis of Vzz; Ir2's d orbitals hold 8.25 electrons, and dxy + dx²−y² − (dxz + dyz)/2 − dz² is +0.02, with z along the axis of Vzz. These counts move charge from anions to cations, so they compare only between sites with like neighbours, and to about 0.03 electron. A positive imbalance makes Vzz more positive, but uneven p orbitals, which aren't counted, often outweigh it.", "The isomer shift is against Ir metal, from the density at the nucleus by a straight line that is fitted to the measured shifts of 7 sites. So few sites make the known error itself unsure, and five of them are complex ions, which we calculated in salts of our own choice."]}, "run_times": {"this_property": ["r²SCAN single point with electric field gradients (10 atoms, 1,960 k-points): 3.8 min on 4 vCPUs (Intel Xeon).", "r²SCAN single point with electric field gradients on a coarser k-mesh as a check (10 atoms, 968 k-points): 26 s on 4 vCPUs (Intel Xeon).", "r²SCAN single point (10 atoms, 432 k-points): 30 s on 4 vCPUs (AMD EPYC).", "Together these used 19 vCPU-minutes."]}}